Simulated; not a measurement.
{"material": "amorphous Ta₆₄Mg₃₆ oxide", "family": "amorphous high-κ oxides", "design": {"base": "Ta", "second": "Mg", "second_percent": 36, "third": null, "third_percent": 0, "fourth": null, "fourth_percent": 0, "nitrogen": 0}, "nominal_atomic_percent": {"Mg": 12.16, "O": 66.22, "Ta": 21.62}, "method": "One cell of this glass, which learned potentials quenched from the melt and DFT then relaxed. One cell's values scatter about the glass's. Springs kept the hot anions from pairing. So fast a quench leaves more disorder than a real glass has, and the composition may really crystallise or unmix. VASP then calculated the cells in r²SCAN+rVV10 at one k-point, without spin. A learned potential proposes how the ions follow a strain or a field, and directions in which it slides are pinned. That can leave one cell's modulus a fifth too high. The moduli are Voigt's averages, an upper bound. Neighbours are counted within 1.32 times the cation's usual distance to its three nearest anions, and their means are over the cations. The mean bond length averages each kind of bond's median. The formation energy is from the elements' crystals and molecules, with no correction. The electrons' responses are plain r²SCAN's. The spectrum is of independent electrons on a finer mesh, with the empty bands raised by HSE06's shift. Tauc's line is fitted where α is 30,000 to 200,000 per cm, and no gap is given where it ends well below the cells' lowest transitions. The index is at 633 nm, from ε∞ in a finite field, with that spectrum's dispersion.", "check_against_measurements": {"summary": "Against measurements on dense films and bulk glasses of oxides and oxynitrides, this method's mean error, and its root-mean-square error in a change, were: density 1% low and 5% (45 cases); Young's modulus 18% low and 21% (29 cases); index 1% high and 3% (34 cases); dielectric constant κ 3% low and 37% (76 cases); Tauc gap 13% low and 23% (31 cases, and 1 with no value). Over amorphous materials of all sorts, they were 1% high and 2% for 50 bond lengths, and 1% high and 13% for 53 coordination numbers. No formation energy or thermal conductivity was compared.", "properties": {"density": {"bar": "met", "least_change_taken_as_resolved": "12%"}, "Young's modulus": {"bar": "missed, with an error in a change of 21% (23% among films), against a bar of 11% and 64% for predicting no change", "least_change_taken_as_resolved": "26%"}, "refractive index": {"bar": "missed, with an error in a change of 4.1% among films, against a bar of 3.5% and 19% for predicting no change", "least_change_taken_as_resolved": "7%"}, "dielectric constant κ": {"bar": "missed, with an error in a change of 37% (45% among films), against a bar of 15% and 90% for predicting no change", "least_change_taken_as_resolved": "57%"}, "Tauc gap": {"bar": "missed, with an error in a change of 23%, against a bar of 9% and 39% for predicting no change", "least_change_taken_as_resolved": "26%"}, "mean bond length": {"bar": "missed, with an error in a change of 2.7% among films, against a bar of 2% and 22% for predicting no change", "least_change_taken_as_resolved": "4%"}, "mean coordination number": {"bar": "missed, with an error in a change of 13% (15% among films), against a bar of 10% and 69% for predicting no change", "least_change_taken_as_resolved": "17%"}}}, "atoms_in_the_cell": {"Mg": 12, "O": 67, "Ta": 22}, "density_g_per_cm3": 6.71, "youngs_modulus_gpa": 97.843, "mean_coordination": 5.412, "mean_bond_length_angstrom": 1.99, "formation_energy_ev_per_atom": -3.038, "static_dielectric_constant": 13.597, "refractive_index": 1.972, "tauc_gap_ev": 5.024, "bulk_modulus_gpa": 79.729, "shear_modulus_gpa": 37.763, "electronic_dielectric_constant": 3.753, "hse06_gap_between_levels_at_gamma_ev": 4.854, "failures": [], "structure_from_the_learned_potential": {"cubic_cell_side_angstrom": 11.001, "positions_angstrom": {"Mg": [[0.764, 5.062, 3.178], [10.478, 1.673, 10.901], [1.123, 4.999, 10.448], [5.29, 9.356, 1.066], [5.062, 2.925, 7.559], [3.568, 5.812, 4.547], [8.111, 4.81, 4.394], [6.289, 7.027, 10.337], [7.863, 10.017, 10.314], [1.469, 8.249, 4.437], [8.095, 8.95, 7.525], [10.287, 8.991, 1.691]], "O": [[1.107, 8.782, 2.537], [6.279, 8.571, 6.295], [2.286, 0.955, 4.108], [1.941, 6.774, 0.322], [1.83, 5.834, 8.726], [4.185, 1.963, 1.097], [0.709, 6.289, 4.904], [1.198, 9.157, 8.563], [3.374, 7.846, 4.277], [7.753, 0.357, 3.368], [5.108, 5.242, 1.994], [0.55, 3.257, 3.813], [9.971, 1.738, 1.861], [2.558, 5.674, 2.77], [7.232, 6.233, 3.27], [8.089, 0.584, 5.904], [1.59, 1.329, 1.688], [3.041, 1.414, 9.762], [9.935, 1.778, 7.522], [3.724, 10.365, 7.84], [5.006, 8.896, 10.03], [8.805, 8.933, 3.286], [6.502, 10.931, 0.773], [10.377, 6.287, 10.16], [2.941, 4.224, 0.203], [5.394, 5.023, 7.511], [4.171, 1.795, 6.119], [6.571, 3.65, 3.601], [8.755, 4.535, 2.351], [8.702, 4.07, 10.629], [7.293, 2.525, 1.287], [4.368, 7.47, 7.726], [1.811, 1.047, 7.324], [0.172, 4.81, 1.282], [5.644, 2.102, 9.307], [2.84, 5.769, 6.452], [3.584, 10.113, 1.972], [0.496, 0.69, 9.49], [4.465, 6.141, 10.133], [9.251, 8.924, 9.168], [6.045, 8.716, 3.06], [9.08, 3.357, 5.298], [6.899, 7.422, 8.447], [3.624, 3.782, 8.695], [5.918, 3.904, 10.942], [9.215, 9.173, 5.99], [8.476, 1.272, 10.37], [4.9, 1.234, 3.47], [2.59, 9.929, 10.691], [9.494, 7.184, 1.651], [10.567, 0.223, 4.229], [6.454, 2.864, 6.122], [4.434, 10.172, 5.224], [10.868, 7.019, 7.558], [3.947, 7.755, 1.308], [6.85, 10.145, 8.504], [0.635, 3.906, 7.006], [5.338, 6.565, 5.135], [7.414, 6.012, 0.742], [0.354, 3.217, 9.757], [0.376, 8.698, 0.03], [9.173, 10.383, 0.919], [3.915, 3.909, 4.421], [7.84, 3.175, 8.265], [7.889, 5.834, 6.093], [7.035, 8.418, 0.579], [1.76, 9.772, 5.632]], "Ta": [[3.524, 5.82, 1.189], [9.508, 5.426, 0.737], [5.182, 2.681, 4.633], [2.916, 0.156, 5.853], [0.979, 5.745, 6.72], [6.375, 6.491, 6.791], [7.386, 2.789, 10.047], [4.107, 2.806, 10.369], [0.356, 1.621, 3.126], [3.373, 0.868, 2.383], [2.168, 8.565, 0.976], [8.949, 10.366, 4.65], [0.543, 2.328, 8.125], [6.825, 4.373, 1.791], [7.669, 7.674, 2.239], [7.963, 0.72, 1.569], [5.242, 9.184, 8.278], [8.286, 2.348, 6.54], [5.076, 8.47, 4.653], [2.106, 10.753, 9.081], [10.813, 7.994, 9.288], [3.718, 5.768, 8.445]]}}, "structure_relaxed_by_dft": {"cubic_cell_side_angstrom": 10.977, "positions_angstrom": {"Mg": [[0.758, 5.059, 3.174], [10.455, 1.698, 10.874], [1.115, 5.0, 10.425], [5.271, 9.346, 1.037], [5.041, 2.923, 7.54], [3.563, 5.797, 4.532], [8.122, 4.785, 4.366], [6.264, 7.017, 10.297], [7.845, 9.997, 10.297], [1.458, 8.225, 4.439], [8.105, 8.934, 7.525], [10.27, 8.97, 1.704]], "O": [[1.1, 8.771, 2.553], [6.29, 8.552, 6.274], [2.275, 0.95, 4.1], [1.932, 6.762, 0.327], [1.814, 5.854, 8.701], [4.183, 1.963, 1.09], [0.712, 6.277, 4.888], [1.221, 9.119, 8.543], [3.362, 7.823, 4.268], [7.724, 0.347, 3.374], [5.087, 5.226, 2.005], [0.549, 3.258, 3.808], [9.933, 1.713, 1.852], [2.544, 5.666, 2.767], [7.214, 6.203, 3.245], [8.04, 0.551, 5.923], [1.578, 1.316, 1.686], [3.016, 1.426, 9.733], [9.914, 1.769, 7.509], [3.711, 10.364, 7.835], [5.003, 8.868, 9.983], [8.785, 8.896, 3.295], [6.473, 10.916, 0.764], [10.365, 6.276, 10.138], [2.918, 4.218, 0.196], [5.397, 5.01, 7.498], [4.152, 1.791, 6.111], [6.567, 3.632, 3.601], [8.742, 4.518, 2.346], [8.675, 4.078, 10.596], [7.268, 2.531, 1.27], [4.384, 7.466, 7.686], [1.796, 1.036, 7.302], [0.178, 4.8, 1.282], [5.624, 2.093, 9.282], [2.843, 5.752, 6.438], [3.572, 10.072, 1.984], [0.488, 0.688, 9.474], [4.447, 6.128, 10.102], [9.24, 8.926, 9.168], [6.03, 8.697, 3.036], [9.055, 3.307, 5.26], [6.912, 7.407, 8.425], [3.594, 3.781, 8.655], [5.893, 3.915, 10.904], [9.225, 9.134, 5.991], [8.469, 1.271, 10.363], [4.897, 1.212, 3.464], [2.61, 9.912, 10.672], [9.477, 7.17, 1.652], [10.538, 0.224, 4.243], [6.434, 2.852, 6.118], [4.432, 10.142, 5.234], [10.817, 7.013, 7.535], [3.957, 7.736, 1.292], [6.852, 10.138, 8.482], [0.627, 3.902, 6.99], [5.339, 6.547, 5.125], [7.397, 6.013, 0.74], [0.356, 3.219, 9.75], [0.384, 8.697, 0.04], [9.116, 10.316, 0.933], [3.9, 3.896, 4.393], [7.826, 3.174, 8.249], [7.902, 5.8, 6.066], [7.012, 8.403, 0.553], [1.756, 9.737, 5.638]], "Ta": [[3.509, 5.814, 1.179], [9.493, 5.423, 0.728], [5.172, 2.666, 4.624], [2.908, 0.155, 5.844], [0.968, 5.738, 6.715], [6.392, 6.472, 6.772], [7.36, 2.786, 10.031], [4.092, 2.817, 10.348], [0.35, 1.615, 3.132], [3.362, 0.865, 2.374], [2.167, 8.565, 0.991], [8.923, 10.329, 4.657], [0.55, 2.326, 8.114], [6.807, 4.375, 1.799], [7.642, 7.668, 2.221], [7.946, 0.716, 1.574], [5.244, 9.183, 8.232], [8.267, 2.326, 6.533], [5.067, 8.445, 4.636], [2.103, 10.735, 9.066], [10.8, 7.986, 9.268], [3.709, 5.762, 8.4]]}}, "run_times": ["melt and quench on the learned potential PET-MAD-S 1.6 (with VASP's single points, to correct its pressure), 6 runs (101 to 103 atoms): 6,118 to 8,147 s each on 4 vCPUs (AMD EPYC).", "r²SCAN+rVV10 relaxation in VASP, 6 runs (101 to 103 atoms): 439 to 1,358 s each on 16 vCPUs (AMD EPYC, Intel Xeon).", "r²SCAN response to a field in VASP, 4 runs (101 to 103 atoms): 1,287 to 2,538 s each on 16 vCPUs (AMD EPYC, Intel Xeon).", "r²SCAN+rVV10 force constants in VASP, 4 runs (101 to 103 atoms): 582 to 754 s each on 16 vCPUs (AMD EPYC).", "r²SCAN+rVV10 elastic constants in VASP, 6 runs (101 to 103 atoms): 804 to 1,239 s each on 16 vCPUs (AMD EPYC, Intel Xeon).", "HSE06 levels in VASP, 4 runs (101 to 103 atoms): 125 to 303 s each on 16 vCPUs (AMD EPYC, Intel Xeon).", "r²SCAN optical spectrum in VASP, 4 runs (101 to 103 atoms): 429 to 816 s each on 16 vCPUs (AMD EPYC, Intel Xeon)."]}